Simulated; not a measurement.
{"property": "binding energies and charge levels of a defect pair", "host": "orthorhombic Si₂N₂O", "formula": "Si2N2O", "space_group": "Cmc2_1", "defect": "O on a site of N next to O on a site of N", "symbol": "O_N–O_N", "method": "The defects' values and the gaps are calculated by DFT, and not measured. The main ones are the hybrid HSE06's, with PBE0's and r²SCAN's beside them where those were obtained. The program is the DFT code, a plane-wave PAW code, at 420 eV, with one mean-value k-point in each supercell. In every functional the cell is held at r²SCAN's lattice, and the host's sites and the distances between them are r²SCAN's. At each charge r²SCAN relaxed many starts in the small cell (sites, bonds made or broken, spins and random moves), and the best of those in the main cell. HSE06 then relaxed the best few at the charges that might be stable, with further starts where a carrier might settle on one atom. PBE0, whose gap is wider, relaxed HSE06's lowest states again. Charged cells have Kumagai and Oba's correction (Phys. Rev. B 89, 195205), by our own code, with the static permittivity. Band edges are the perfect crystal's in the same functional, a hybrid's from a coarse mesh plus r²SCAN's change to a fine one, and they aren't shifted to the measured gap. As a check of the size, r²SCAN's lowest structures were relaxed again in the large cell. There is no spin–orbit coupling, dispersion term or vibrational energy. Each run's spin is collinear and fixed. Open shells with no net spin were tried only on dangling bonds in a covalent crystal, or where some moments had turned over by themselves. Holes on separate anions were mostly tried only with parallel spins, so their net spin is undecided.", "known_error": "Against 60 measured levels of pairs, most of them in Si and none a deep one in an oxide, this method's HSE06 missed by 0.09 eV on average and by at most 0.42, so close levels or spins may be in the wrong order, and 14 of the 60 came out metastable or at or beyond a band's edge. Against 18 measured binding energies HSE06 missed by 0.21 eV on average and by at most 0.74, nearly always binding too strongly. Other functionals' values weren't checked against measurements. Levels in wide-gap oxides and nitrides are probably less sure, since they move with the share of exact exchange. The large cell moved about 95% of r²SCAN's levels and bindings by 0.09 eV or less, though it tends to move a layered host's further. Searching 61 defects again, with three times the random moves, found a lower state in HSE06 for 5 of them, by 0.2 to 0.5 eV, and at 7 of 183 stable charges.", "definitions": "The two parts are nearest neighbours of their kinds of site, and an interstitial lies beside its partner or on an atom beside it. A binding energy is the separate parts' energy less the pair's, so it's positive where they attract. At a fixed charge the parts share it in the cheapest way that their counted states allow, which may leave a hole (h⁺) or an electron (e⁻) to the crystal. At a given Fermi level each has its own stable charge, and electrons come and go at that level. A neutral defect is the lowest of its neutral state and its charged ones with their carriers given to the crystal, at the band's edge or self-trapped. Each charge has the lowest sites, shape and spin that were found for it, so a level may join states on unlike sites. Levels are thermodynamic. Stable charges, structures and unlabelled values are HSE06's. A level at or just beyond an edge is of a localised state, and may lie inside the real gap, above all where HSE06's is too narrow. Another functional's values are for the same charges, from its own valence band, and may lie outside its own gap. They're left out where no such state was obtained in it, or its lowest isn't counted. A state isn't counted if a carrier has over 30% of its weight spread on the far half of the atoms, so shallow, hydrogen-like levels are missing, and such a donor or acceptor shows as charged across the gap. Nor is one in which the host breaks down at an extreme charge, by joining its anions with more holes than the parts bring or by further atoms leaving their sites, though most that have a milder charge's shape do count, as do most pairs with v_O at +2. Such states weren't searched in full. A state's energy is its cell's less the perfect cell's, with its electrons exchanged at the valence band's top and no reservoir for its atoms. Its nearest atoms are in Å from its middle. An atom's moment is the spin in its share of the cell, which can be a neighbour's dangling bond's. A small v is a vacancy.", "notes_with_values_in_HSE06_unless_they_name_another_method": ["Some of these results are doubtful; see the notes after them."], "band_gap_eV": {"HSE06": 6.61, "PBE0": 7.36, "r2SCAN": 5.61}, "binding_energies": {"at_fixed_charge": [{"reaction": "O_N(+1) + O_N(+1) → O_N–O_N(+2)", "binding_eV": {"HSE06": -0.86, "PBE0": -0.86, "r2SCAN": -0.86, "r2SCAN_in_the_large_cell": -0.87}}, {"reaction": "O_N(-1) + O_N(+1) → O_N–O_N(0)", "binding_eV": {"HSE06": 1.97, "PBE0": 1.98, "r2SCAN": 1.95, "r2SCAN_in_the_large_cell": 1.94}}, {"reaction": "O_N(-1) + O_N(0) → O_N–O_N(-1)", "binding_eV": {"HSE06": 1.47, "PBE0": 1.47, "r2SCAN": 1.41, "r2SCAN_in_the_large_cell": 1.36}}, {"reaction": "O_N(-1) + O_N(-1) → O_N–O_N(-2)", "binding_eV": {"HSE06": 0.61, "PBE0": 0.61, "r2SCAN": 0.57, "r2SCAN_in_the_large_cell": 0.52}}], "by_fermi_level_in_HSE06": [{"fermi_level": "the valence band's top", "reaction": "O_N(+1) + O_N(+1) → O_N–O_N(+2)", "binding_eV": {"HSE06": -0.86}}, {"fermi_level": "mid-gap", "reaction": "O_N(+1) + O_N(+1) + 2 e⁻ → O_N–O_N(0)", "binding_eV": {"HSE06": -0.53}}, {"fermi_level": "the conduction band's bottom", "reaction": "O_N(-3) + O_N(-3) → O_N–O_N(-2) + 4 e⁻", "binding_eV": {"HSE06": -1.02}}], "between_neutral_defects_in_HSE06": {"binding_eV": {"HSE06": 2.2}, "with_their_carriers_in_the_crystal": []}, "further_apart_in_r2SCAN": {"charge": 2, "about": "Some pairings beyond nearest neighbours, on the nearest pair's kinds of site, each relaxed once at its spin, with no search. A negative energy means that it's bound more strongly.", "pairings": [{"sites_apart_Å": 3.88, "energy_above_the_nearest_pair_eV": {"r2SCAN": -0.4}}]}}, "stable_charges_in_HSE06": [2, 0, -1, -2], "charge_transition_levels": [{"transition": "(+2/0)", "above_valence_band_eV": {"HSE06": 3.14, "PBE0": 3.52, "r2SCAN": 2.48, "r2SCAN_in_the_large_cell": 2.46}, "below_conduction_band_in_HSE06_eV": 3.47}, {"transition": "(0/-1)", "above_valence_band_eV": {"HSE06": 5.18, "PBE0": 5.57, "r2SCAN": 4.46, "r2SCAN_in_the_large_cell": 4.48}, "below_conduction_band_in_HSE06_eV": 1.43}, {"transition": "(-1/-2)", "above_valence_band_eV": {"HSE06": 5.29, "PBE0": 5.69, "r2SCAN": 4.69, "r2SCAN_in_the_large_cell": 4.68}, "below_conduction_band_in_HSE06_eV": 1.31}], "levels_of_metastable_charges_between": [{"transition": "(+2/+1)", "above_valence_band_eV": {"HSE06": 3.59, "r2SCAN": 2.84}, "below_conduction_band_in_HSE06_eV": 3.02}, {"transition": "(+1/0)", "above_valence_band_eV": {"HSE06": 2.68, "r2SCAN": 2.11}, "below_conduction_band_in_HSE06_eV": 3.92}], "parts_alone": {"O_N": {"stable_charges_in_HSE06": [1, -1, -3], "charge_transition_levels": [{"transition": "(+1/-1)", "above_valence_band_eV": {"HSE06": 4.56, "PBE0": 4.95, "r2SCAN": 3.88, "r2SCAN_in_the_large_cell": 3.87}, "below_conduction_band_in_HSE06_eV": 2.05}, {"transition": "(-1/-3)", "above_valence_band_eV": {"HSE06": 6.2, "PBE0": 6.59, "r2SCAN": 5.52, "r2SCAN_in_the_large_cell": 5.56}, "below_conduction_band_in_HSE06_eV": 0.41}], "levels_of_metastable_charges_between": [{"transition": "(+1/0)", "above_valence_band_eV": {"HSE06": 4.67, "PBE0": 5.06, "r2SCAN": 3.91, "r2SCAN_in_the_large_cell": 3.9}, "below_conduction_band_in_HSE06_eV": 1.94}, {"transition": "(0/-1)", "above_valence_band_eV": {"HSE06": 4.44, "PBE0": 4.84, "r2SCAN": 3.85, "r2SCAN_in_the_large_cell": 3.84}, "below_conduction_band_in_HSE06_eV": 2.17}, {"transition": "(-1/-2)", "above_valence_band_eV": {"HSE06": 6.38, "PBE0": 6.78, "r2SCAN": 5.7, "r2SCAN_in_the_large_cell": 5.75}, "below_conduction_band_in_HSE06_eV": 0.22}, {"transition": "(-2/-3)", "above_valence_band_eV": {"HSE06": 6.01, "PBE0": 6.4, "r2SCAN": 5.34, "r2SCAN_in_the_large_cell": 5.36}, "below_conduction_band_in_HSE06_eV": 0.6}]}}, "states": [{"method": "HSE06", "charge": 2, "stable_for_fermi_levels_eV": [0.0, 3.14], "net_spin_μB": 0, "structure": "One O lies on a 3-fold site of N, with 3 Si at 1.72 to 1.84 Å. One O lies on a 3-fold site of N, with 3 Si at 1.73 to 1.81 Å. Those two atoms are 2.80 Å apart.", "energy_eV": {"HSE06": -368.855}, "of_which_Kumagai_Oba_correction_eV": 1.036, "nearest_atoms": ["O -0.22 0.69 -1.19", "O 0.22 -0.69 1.19", "Si -0.70 0.58 0.46", "Si 0.70 -0.60 -2.03", "Si 0.65 -0.54 2.94", "Si 0.64 -2.28 0.42", "Si -0.66 2.28 -2.03"]}, {"method": "HSE06", "charge": 1, "stable_for_fermi_levels_eV": null, "net_spin_μB": 1, "structure": "One Si lies between the sites, with 2 O at 1.60 to 1.86 Å and 1 N at 1.71 Å. One O lies on a 3-fold site of N, with 2 Si at 1.63 to 1.64 Å. One O lies on a 3-fold site of N, with 3 Si at 1.75 to 1.86 Å. A 4-fold site of Si is empty, 1.07 Å from the Si, 1.90 Å from the O and 1.77 Å from the O. Its largest moments, in μB, are 0.61 on Si and 0.10 on O.", "energy_eV": {"HSE06": -365.267}, "of_which_Kumagai_Oba_correction_eV": 0.254}, {"method": "HSE06", "charge": 0, "stable_for_fermi_levels_eV": [3.14, 5.18], "net_spin_μB": 0, "structure": "One Si lies between the sites, with 1 O at 1.63 Å and 1 N at 1.78 Å. One O lies on a 3-fold site of N, with 2 Si at 1.62 to 1.63 Å. One O lies on a 3-fold site of N, with 2 Si at 1.65 Å. A 4-fold site of Si is empty, 1.61 Å from the Si, 1.93 Å from the O and 1.89 Å from the O.", "energy_eV": {"HSE06": -362.582}, "of_which_Kumagai_Oba_correction_eV": 0, "nearest_atoms": ["Si -0.86 1.46 0.24", "O 0.46 -1.56 1.10", "O 0.40 -0.01 -1.59", "Si 1.31 -2.68 0.28", "Si 0.00 -1.57 2.66", "O -1.66 0.15 0.80", "Si 1.32 1.22 -2.20", "Si 0.02 -1.50 -2.17", "N 0.75 1.48 1.01"], "next_state_found": {"method": "HSE06", "higher_by_eV": {"HSE06": 0.02}, "net_spin_μB": 0, "structure": "One Si lies between the sites, with 1 O at 1.65 Å and 1 N at 1.79 Å. One O lies on a 3-fold site of N, with 2 Si at 1.62 Å. One O lies on a 3-fold site of N, with 2 Si at 1.65 to 1.67 Å. A 4-fold site of Si is empty, 1.49 Å from the Si, 1.92 Å from the O and 1.93 Å from the O."}}, {"method": "HSE06", "charge": -1, "stable_for_fermi_levels_eV": [5.18, 5.29], "net_spin_μB": 1, "structure": "One Si lies between the sites, with 1 O at 1.70 Å and 1 N at 1.90 Å. One O lies on a 3-fold site of N, with 2 Si at 1.62 Å. One O lies on a 3-fold site of N, with 2 Si at 1.62 to 1.63 Å. A 4-fold site of Si is empty, 2.01 Å from the Si, 1.94 Å from the O and 1.93 Å from the O. Its largest moments, in μB, are 0.59 on Si.", "energy_eV": {"HSE06": -357.404}, "of_which_Kumagai_Oba_correction_eV": 0.261, "nearest_atoms": ["Si -0.98 1.65 0.77", "O 0.50 -1.62 0.94", "O 0.45 -0.09 -1.79", "Si 1.34 -2.72 0.11", "Si 0.05 -1.60 2.49", "Si 0.04 -1.56 -2.35", "Si 1.33 1.16 -2.35", "O -1.58 0.10 0.43", "N 0.90 1.38 0.85"], "next_state_found": {"method": "HSE06", "higher_by_eV": {"HSE06": 0.23}, "net_spin_μB": 1, "structure": "One Si lies between the sites, with 1 O at 1.69 Å, 1 N at 1.85 Å and 1 Si at 2.52 Å. One O lies on a 3-fold site of N, with 2 Si at 1.62 Å. One O lies 0.48 Å from a 3-fold site of N, with 2 Si at 1.59 to 1.68 Å. A 4-fold site of Si is empty, 1.55 Å from the Si, 1.92 Å from the O and 2.07 Å from the O. Its largest moments, in μB, are 0.51 on Si and 0.12 on Si."}}, {"method": "HSE06", "charge": -2, "stable_for_fermi_levels_eV": [5.29, 6.61], "net_spin_μB": 0, "structure": "One O lies between the sites, with 2 Si at 1.62 to 1.73 Å. One O lies 0.71 Å from a 3-fold site of N, with 2 Si at 1.60 to 1.72 Å. A 3-fold site of N is empty, 1.67 Å from the O and 3.44 Å from the O. Those two atoms are 2.27 Å apart. Of the host's other atoms, these have drawn together: Si–Si from 2.96 to 2.26 Å.", "energy_eV": {"HSE06": -352.111}, "of_which_Kumagai_Oba_correction_eV": 0.997, "nearest_atoms": ["O -0.65 -0.14 0.11", "O 0.83 -0.63 -1.55", "Si -0.40 0.70 2.83", "Si 0.58 -0.42 1.13", "Si 0.88 -2.20 -1.87", "Si -0.66 2.29 0.87", "Si -0.47 0.50 -1.49", "O -2.11 0.27 -1.72"], "next_state_found": {"method": "HSE06", "higher_by_eV": {"HSE06": 0.16}, "net_spin_μB": 0, "structure": "One O lies between the sites, with 3 Si at 1.67 to 1.93 Å. One O lies between the sites, with 3 Si at 1.70 to 1.94 Å. A 3-fold site of N is empty, 1.57 Å from the O and 1.19 Å from the O. A 3-fold site of N is empty, 1.40 Å from the O and 3.75 Å from the O. The two empty sites are 2.85 Å apart. Those two atoms are 2.49 Å apart. Of the host's other atoms, these have drawn together: Si–Si from 2.94 to 2.28 Å."}}, {"method": "HSE06", "charge": -3, "stable_for_fermi_levels_eV": null, "net_spin_μB": 1, "structure": "One O lies between the sites, with 2 Si at 1.65 to 1.71 Å. One O lies 0.79 Å from a 3-fold site of N, with 2 Si at 1.60 to 1.73 Å. A 3-fold site of N is empty, 1.74 Å from the O and 3.51 Å from the O. Those two atoms are 2.28 Å apart. Of the host's other atoms, these have drawn together: Si–Si from 2.96 to 2.22 Å. Its largest moments, in μB, are 0.26 on Si, 0.22 on Si and 0.14 on Si.", "energy_eV": {"HSE06": -345.061}, "of_which_Kumagai_Oba_correction_eV": 2.244}, {"method": "HSE06", "charge": -4, "stable_for_fermi_levels_eV": null, "net_spin_μB": 0, "structure": "One O lies between the sites, with 2 Si at 1.68 to 1.72 Å. One O lies between the sites, with 3 Si at 1.70 to 1.91 Å. A 3-fold site of N is empty, 2.60 Å from the O and 1.47 Å from the O. A 3-fold site of N is empty, 3.76 Å from the O and 1.36 Å from the O. The two empty sites are 2.79 Å apart. Those two atoms are 3.12 Å apart. Of the host's other atoms, these have drawn together: Si–Si from 3.14 to 2.56 Å, Si–Si from 2.96 to 2.38 Å and Si–Si from 3.04 to 2.45 Å.", "energy_eV": {"HSE06": -338.232}, "of_which_Kumagai_Oba_correction_eV": 3.863}], "search": {"charges_tried": [-4, -3, -2, -1, 0, 1, 2], "r2SCAN_relaxations_in_the_small_cell": 374, "r2SCAN_relaxations_in_the_main_cell": 55, "HSE06_relaxations": 33}, "host_crystal": {"lattice": "relaxed in r²SCAN", "primitive_cell_Å": ["0.0000 0.0000 4.8561", "4.4422 2.7507 0.0000", "-4.4422 2.7507 0.0000"], "atoms_Å": ["Si -2.8714 3.5795 4.8557", "Si 2.8714 1.9219 2.4276", "Si 2.8714 3.5795 4.8557", "Si -2.8714 1.9219 2.4276", "O 0.0000 1.1598 0.2482", "O 0.0000 4.3416 2.6763", "N -2.5025 3.4336 3.1812", "N 2.5025 2.0679 0.7531", "N 2.5025 3.4336 3.1812", "N -2.5025 2.0679 0.7531"], "static_permittivity_in_r2SCAN_xx_yy_zz": [5.3, 6.1, 6.4], "supercells": {"small": {"atoms": 80, "nearest_image_Å": 10.4}, "main": {"atoms": 160, "nearest_image_Å": 13.5, "matrix": [[-2, 2, 1], [-2, -2, -1], [0, -2, 1]], "k_point": [0.23, 0.27, -0.25]}, "large": {"atoms": 320, "nearest_image_Å": 17.2}}}, "notes_on_the_results": {"notes_with_values_in_HSE06_unless_they_name_another_method": ["O_N–O_N(0) has more of the host's atoms off their sites than at +2, so its further carriers may be held by the rearranged host as much as by the defect.", "O_N–O_N(-1) has more of the host's atoms off their sites than at +2, so its further carriers may be held by the rearranged host as much as by the defect.", "O_N(-3) has more electrons than such parts usually hold, near the conduction band, so some may be the host's own."]}, "run_times": ["search of many r²SCAN relaxations, four at a time, in the small cell, 9 runs (80 atoms): 550 to 1,451 s each on 16 vCPUs (AMD EPYC).", "r²SCAN relaxation, in the main cell, 57 runs: 28 to 157 s each on 8 vCPUs (AMD EPYC, Intel Xeon).", "HSE06 band edges, in the primitive cell (10 atoms): 25 s on 32 vCPUs (AMD EPYC).", "r²SCAN band edges, in the primitive cell, 2 runs (10 atoms): 5 to 22 s each on 32 vCPUs (AMD EPYC).", "HSE06 relaxation, in the main cell, 34 runs: 5 to 12 s each on one H100.", "r²SCAN relaxation, in the large cell, 5 runs: 4 to 8 s each on one H100.", "PBE0 relaxation, in the main cell, 5 runs: 5 to 7 s each on one H100.", "PBE0 band edges, in the primitive cell (10 atoms): 18 s on 32 vCPUs (AMD EPYC)."]}